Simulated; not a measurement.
{"formula": "C9H9NO2", "space_group": "P-1", "property": "effective masses", "method": {"name": "r²SCAN+rVV10 without spin–orbit coupling or phonons, as the bare bands' conductivity masses, averaged over each edge's carriers at 300 K", "program": "The DFT code and BoltzTraP2 26.3.1"}, "notes": ["A carrier's mass is the harmonic mean over directions.", "The distance to the next band is the least at one k-point, among the states within 0.1 eV of the edge.", "A density-of-states mass gives the effective density of states at 300 K, and can lie under the conductivity mass where a band isn't parabolic.", "Coordinates of k are in the reciprocal axes of the conventional cell.", "The remaining notes are on the crystal's structure and ground state.", "In a crystal of molecules, the gap in r²SCAN+rVV10 was typically 35 to 45% narrower than by G₀W₀ in our tests."], "caution": "Some of these results are doubtful; see the notes after them.", "values": {"electron_mass_mₑ": 2.5, "electron_masses_by_direction_mₑ": {"at 22° from the normal to the bc plane": 1.3, "at 21° from [01−1]": 2.6, "at 12° from [011]": 24}, "electron_density_of_states_mass_mₑ": 4.4, "effective_density_of_conduction_states_at_300_K_per_cm3": 2.3e+20, "conduction_bottom_at": "zone-boundary point k = (0, 0, 0.5)", "distance_to_the_next_conduction_band_eV": 0.06, "hole_mass_mₑ": 19, "hole_masses_by_direction_mₑ": {"at 20° from b": 14, "at 16° from c": 17, "at 18° from the normal to the bc plane": 34}, "hole_density_of_states_mass_mₑ": 16, "effective_density_of_valence_states_at_300_K_per_cm3": 1.5e+21, "valence_top_at": "zone-boundary point k = (0.5, 0, 0)", "distance_to_the_next_valence_band_eV": 0.0}, "structure": {"cell": {"a": 7.114, "b": 7.891, "c": 8.151, "alpha": 61.98, "beta": 81.83, "gamma": 65.18}, "sites": [["C", "2i", 0.0221, 0.3952, 0.273], ["C", "2i", 0.066, 0.792, 0.3582], ["C", "2i", 0.1142, 0.0991, 0.5787], ["C", "2i", 0.1569, 0.196, 0.3927], ["C", "2i", 0.1591, 0.4964, 0.6642], ["C", "2i", 0.2018, 0.5913, 0.4782], ["C", "2i", 0.236, 0.797, 0.9088], ["C", "2i", 0.2615, 0.8826, 0.7033], ["C", "2i", 0.2994, 0.284, 0.8035], ["H", "2i", 0.0564, 0.4689, 0.1293], ["H", "2i", 0.1028, 0.8644, 0.215], ["H", "2i", 0.0813, 0.7967, 0.9401], ["H", "2i", 0.252, 0.8983, 0.9577], ["H", "2i", 0.2984, 0.1153, 0.3436], ["H", "2i", 0.3399, 0.512, 0.4236], ["H", "2i", 0.3533, 0.6382, 0.9823], ["H", "2i", 0.4337, 0.9709, 0.1549], ["H", "2i", 0.4996, 0.2159, 0.6103], ["O", "2i", 0.2586, 0.2159, 0.9703], ["O", "2i", 0.4015, 0.7793, 0.6392], ["N", "2i", 0.4679, 0.1715, 0.7459]], "relaxed_in": "r²SCAN+rVV10", "starting_structure": "a measured one from the Crystallography Open Database"}, "ground_state": {"method": "r²SCAN+rVV10", "program": "dft", "energy_above_hull_meV_per_atom": 154, "magnetic_order": "none"}, "notes_on_the_results": {"notes": ["HSE06 puts the valence top near k = (0.33, 0, 0.17), so the holes' masses may differ from these.", "The remaining notes are on the crystal's structure and ground state.", "Its volume ends 5% smaller than in the measured structure from which it began. The calculation leaves out thermal and zero-point expansion."], "on_the_method": {"known_error": "We have no test on crystals of molecules or on bands as narrow as its holes', whose masses depend strongly on the functional, and whose real carriers often hop as small polarons."}}, "run_times": {"this_property": ["r²SCAN+rVV10 single point with band energies, 6 runs (42 atoms, 36 k-points): from 4 s (bands at 1 k-point) to 18 s (bands at 320 k-points) on 16 vCPUs (AMD EPYC), summing to 81 s.", "BoltzTraP2, band interpolation and Boltzmann transport (42 atoms, 8 bands, 607 irreducible k-points): 8 s on 4 vCPUs (AMD EPYC).", "Together these used 22 vCPU-minutes."]}}